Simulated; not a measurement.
{"material": "amorphous Si₁₁As₆Se₈₃", "nominal_atomic_percent": {"As": 6.0, "Se": 83.0, "Si": 11.0}, "how_its_cells_were_made": "A learned potential (a NEP) cooled 6 melts of about 100 atoms (starting temperature 1200 K) at 0.7 K/ps, under 0.3 GPa, and another, PET-MAD, annealed them. VASP, in r²SCAN+rVV10 without spin, then relaxed each glass's atoms and volume at 0 K. The melts were cooled under a load, which was chosen to bring six trial glasses near their measured densities. So fast a quench leaves more disorder than a real glass has, and the composition may really crystallise or unmix.", "cells": 6, "density": {"method": "The volume that VASP's r²SCAN+rVV10 gave after the learned potential's quench.", "known_error": "It was about 4% under the measured density in 32 chalcogenide glasses and films.", "g_per_cm3": 3.92}, "thermal_conductivity": {"method": "Calculated by the harmonic theory of Allen and Feldman, in r²SCAN+rVV10 without spin, by our plane-wave PAW DFT code. That relaxed each cell's atoms again at its volume, to 0.003 eV/Å, and found its force constants by perturbation theory, at 300 eV and Γ. They were interpolated to 4×4×4 wavevectors, with the long-ranged forces of the Born charges. A mode's diffusivity sums its couplings to the others by the heat flux, and we gave that sum's delta function a Gaussian's standard deviation of 0.38 to 0.4 meV, which is four spacings of the lower half of the modes. The modes have Bose–Einstein statistics, and the structure is frozen at every temperature. Anharmonicity, the long free paths of sound waves, any electrons' heat and a film's interfaces are left out.", "known_error": "It usually reads low, and it failed its check on changes. For about 35 chalcogenide glasses and films at room temperature, it gave a median of about 0.75 of the measured value, and 0.6 to 1.15 for eight in ten. Most bulk selenides read about 0.7, as did Ge₂Sb₂Te₅, the best-measured film, while one laboratory's films and two Te-rich glasses mostly read high. It followed the changes among bulk Ge–Ga–Se glasses, but among like tellurides it did worse than assuming none. Other temperatures are unchecked, and many such glasses soften or crystallise below 600 K.", "numerical_tests": "In tests on about ten chalcogenide cells, another k-point moved the value at 300 K by up to 4%, and the recommended 500 eV by about 1% at most. Leaving out the Born charges' forces lowered it by 2 to 6%. VASP's force constants, with our own sum, gave 7% more in one cell. Twice the atoms moved GeSe₂'s by −1 ± 3%.", "cautions": ["Some of these results are doubtful; see the notes after them."], "at_300_k_w_per_m_k": 0.129, "its_standard_error_over_the_cells": 0.004, "by_cell_at_300_k_w_per_m_k": {"1": 0.117, "2": 0.125, "3": 0.127, "4": 0.123, "5": 0.142, "6": 0.138}, "thermal_diffusivity_at_300_k_mm2_per_s": 0.104, "by_temperature_w_per_m_k": {"100 K": 0.117, "150 K": 0.123, "200 K": 0.126, "250 K": 0.128, "300 K": 0.129, "400 K": 0.13, "500 K": 0.13, "600 K": 0.131}, "notes_on_the_results": {"cautions": ["In cell 1, some interpolated modes away from Γ are imaginary, and are left out."]}}, "minimum_thermal_conductivity": {"method": "Cahill and Pohl's formula, for comparison, with the speeds of sound from Voigt's averages of VASP's r²SCAN+rVV10 elastic constants. For those a learned potential proposed how the ions follow a strain.", "known_error": "It reads high. For about 35 chalcogenides, the value at 300 K was a median 1.3 times the measured one, and 1.1 to 2.1 for eight in ten. Such cells' Young's moduli average about 14% under the measured ones, so the speeds are probably a little low.", "longitudinal_and_transverse_speeds_km_per_s": [2.03, 1.08], "at_300_k_w_per_m_k": 0.23, "at_high_temperature_w_per_m_k": 0.24}, "thermodynamics": {"method": "Our harmonic sums over the same r²SCAN+rVV10 modes of our DFT code, at constant volume.", "known_error": "They weren't checked against measurements. They leave out anharmonicity, expansion, the glass transition and the configurational entropy.", "heat_capacity_j_per_g_k": {"100 K": 0.227, "150 K": 0.271, "200 K": 0.295, "250 K": 0.309, "300 K": 0.318, "400 K": 0.327, "500 K": 0.332, "600 K": 0.335}, "vibrational_entropy_at_300_k_j_per_k_and_mole_of_atoms": 41.2, "zero_point_energy_mev_per_atom": 29.7}, "vibrations": {"method": "Our sums over the same harmonic r²SCAN+rVV10 modes and Allen–Feldman diffusivities of our DFT code, with the cells pooled. A participation ratio is 1 where all atoms share a mode's energy equally.", "known_error": "They weren't checked against measurements. In four cells of various glasses, VASP's wavenumbers agreed within about 5 cm⁻¹ (root mean square). So small a cell describes the lowest band poorly, and overstates a localised mode's participation ratio.", "columns": ["per cent of the modes", "their mean diffusivity in mm²/s", "per cent of the conductivity at 300 K", "their mean participation ratio at Γ", "per cent of the infrared intensity at Γ, by the Born charges of every cell"], "by_wavenumber_per_cm": {"0 to 50": [19.7, 0.252, 51.4, 0.44, 1.1], "50 to 100": [23.0, 0.135, 31.8, 0.4, 2.9], "100 to 150": [17.2, 0.062, 10.8, 0.29, 2.8], "150 to 200": [2.4, 0.013, 0.3, 0.1, 0.9], "200 to 250": [15.2, 0.019, 2.7, 0.12, 15.1], "250 to 300": [11.4, 0.01, 1.1, 0.09, 4.5], "300 to 350": [0.8, 0.002, 0.0, 0.03, 0.3], "350 to 400": [2.6, 0.038, 0.8, 0.04, 29.8], "400 to 450": [4.4, 0.028, 0.9, 0.04, 29.5], "450 to 500": [3.1, 0.011, 0.2, 0.04, 13.2], "500 to 550": [0.1, 0.0, 0.0, 0.03, 0.0]}}, "dielectric_response": {"method": "Perturbation theory in r²SCAN+rVV10 by our DFT code, on one shifted k-point, with the ions' part from the harmonic modes at Γ. One soft mode can dominate that part in a cell, so these are medians over every cell.", "known_error": "These weren't checked against measurements, and defect levels in a quenched cell's gap can inflate them. In 99 chalcogenide cells the electronic constant was a median 6% above that of a method in VASP, and the static one 9%. In cell 2, the program warned that the k-points may be too few for this response.", "electronic_dielectric_constant": 6.17, "static_dielectric_constant": 7.75, "mean_born_charges_e": {"As": 1.63, "Se": -0.42, "Si": 2.31}}, "run_times": ["r²SCAN+rVV10 relaxation, perturbation theory with a field and Allen–Feldman sums in our DFT code, 6 runs (100 atoms): 979 to 1,350 s each on 16 vCPUs (AMD EPYC)."]}